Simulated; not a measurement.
{"material": "HfO2 with La on 12.5% of the cation sites and compensating vacancies on 3.12% of the O sites, with the dopants filling adjacent cation planes in turn, normal to the polar phase's c axis, stress-free", "series": ["HfO2 with 4 La on cation sites and 2 anion vacancies, in a cell of 32 formula units, stress-free: the dopants' arrangement changes", "HfO2 with 4 X on cation sites and 2 anion vacancies, in a cell of 32 formula units, with the dopants filling adjacent cation planes in turn, normal to the polar phase's c axis, stress-free: the element X changes", "HfO2 with 2n La on cation sites and n anion vacancies, in a cell of 32 formula units, with the dopants filling adjacent cation planes in turn, normal to the polar phase's c axis, stress-free: the number n changes"], "method": "Plane-wave PAW DFT in our DFT code, with static nuclei, in a neutral periodic cell of 32 formula units, Hf28La4O62. Structures were searched with the learned potential PET-MAD, which also proposed the steps, and relaxed on r²SCAN+rVV10's forces at the k-point (¼, ¼, ¼). Values in r²SCAN, PBEsol and LDA are each relaxed again in that functional, on its own lattice, and HSE06's are single points on the r²SCAN+rVV10 structures. Energies, gaps and charges are taken on four k-points that include Γ, after a search for lower electronic states, which also tries spin in the main method, and in the others if the gap is narrow. A gap is between the last filled and the first empty level there, a defect's included. The smooth cutoff is centred at 570 eV, or 510 eV in HSE06. The cell's edges are free and its angles held. The polar phase's long axis is a, its polar and spacer layers alternate along b, and its polar axis is c. Space groups are those of the pure oxides. The starting state was tested for a plateau by relaxing its atoms further, towards 0.001 eV/Å, and then its cell if they moved, and any fall of over 0.5 meV per formula unit was kept. The reversed states and any minimum on a route weren't tested so. Coordinations are Hoppe's effective ones, with their weighted bond lengths. The dopants' and vacancies' sites aren't searched again in the reversed state, so it can differ in energy. Uniform reversal is a climbing elastic band on which the rows of anions along c are held in step, as is the ions' net shift along a and b. The atoms are otherwise free. A barrier is its top over the starting state. That top wasn't tested for a second unstable direction, so a lower way may lie beside it. The polarisation is half the charge that a reversal moves along c, by Berry phases. Those phases, and the images' and the reversed state's energies, are at (¼, ¼, ¼). The steepest slope is the field along c at which the band's own path would run downhill throughout. Nothing is relaxed in a field, so it only estimates the intrinsic coercive field. Real films switch by nuclei and moving walls, at lower fields. The free path holds no atoms, and its barrier depends on the cell's size. It was searched with PET-MAD, on which its way between the saddles rests. The other methods have only the saddle that is highest in the main one.", "known_errors": ["The checks against measurements give mean differences, for r²SCAN+rVV10 unless another method is named. Our marks were set beforehand. A value's is in brackets, and changes between compositions or stresses have to be within 50% of their size, with 80% going the right way.", "The polarisation by the tetragonal route, against spontaneous ones inferred from Y-doped HfO2 films: 12% off on 3 values (mark 20%). This met our marks.", "That polarisation, against √3 times the remanent one of (111) HfO2 films with Ce, Y or Zr: 2.1 times as large on 5 values (mark 20%); the changes are 46% off; 2 of 2 go the right way. This missed our marks. A remanent value counts only the part of a film that is polar and switches.", "The steepest slope of a uniform reversal's energy against its polarisation, on the route where it's least, against the coercive fields along c of (111) HfO2 films with Ce, Y or Zr: 7.7 times as large on 5 values (mark 50%). This missed our marks. Films switch by nuclei and moving walls.", "Barriers have no measured values. Other dopants weren't checked, nor the effects of vacancies or strain.", "VASP's r²SCAN+rVV10 differs by 4% on 22 barriers (of 74 meV per formula unit on average).", "In undoped crystals, on 24 barriers (of 106 meV per formula unit on average), the differences from the RPA are 5% for r²SCAN+rVV10, 7% for r²SCAN, 5% for PBEsol, 9% for LDA and 12% for HSE06.", "The free path is searched twice, the second time harder, and the lower sound one is kept. ", "Our DFT code warns that the Berry phases' mesh is coarse, but 2×2×4 k-points changed 15 polarisations by 0.3% at most.", "Another quasi-random arrangement of the dopants changed 48 uniform barriers by 11% on average, and 37 meV per formula unit at most."], "doubts": ["Some of these results are doubtful; see the notes after them."], "starting_state": {"r²SCAN+rVV10": {"a_b_c_A": [5.249, 5.117, 5.116], "volume_per_cation_site_A3": 34.35, "by_element": {"La": {"coordination": 7.4, "bond_A": 2.447, "bader_charge_e": 2.14}, "Hf": {"coordination": 6.5, "bond_A": 2.127, "bader_charge_e": 2.72}, "O": {"coordination": 3.2, "bond_A": 2.139, "bader_charge_e": -1.37}}, "mean_anion_shifts_from_fluorite_A": {"tetragonal_along_a": 0.328, "polar_along_c": 0.235, "antipolar_along_c": 0.219}}, "gap_eV": {"r²SCAN+rVV10": 4.19, "HSE06": 5.34}}, "uniform_reversal": {"by the tetragonal structure": {"motion": "The threefold oxygens go back through their fluorite sites, and the same layers end polar.", "barrier_meV_per_formula_unit": {"r²SCAN+rVV10": 116.2, "r²SCAN": 107.2, "PBEsol": 104.1, "LDA": 111.7, "HSE06": 99.6}, "polarisation_uC_per_cm2": {"r²SCAN+rVV10": 39.9, "r²SCAN": 38.8, "PBEsol": 40.0, "LDA": 41.2}, "steepest_slope_as_a_field_there_and_back_MV_per_cm": {"r²SCAN+rVV10": [22.9, 7.0], "r²SCAN": [23.3, 6.5], "PBEsol": [20.9, 6.6], "LDA": [20.1, 6.1]}, "reversed_state's_energy_meV_per_formula_unit": {"r²SCAN+rVV10": 98.3, "r²SCAN": 92.6, "PBEsol": 88.3, "LDA": 96.8}, "r²SCAN+rVV10": {"tetragonal_minimum": "none, so the band may pass by other structures", "anions'_mean_travel_against_the_cations_A": 0.461, "effective_charge_of_an_anion_over_that_travel_e": -1.91, "images": {"charge_switched_uC_per_cm2": [0.0, 3.7, 7.4, 11.6, 16.9, 23.6, 31.8, 41.3, 49.6, 58.5, 67.3, 74.2, 79.7], "energy_meV_per_formula_unit": [0.0, 6.6, 22.6, 43.2, 62.4, 73.5, 79.9, 96.2, 113.3, 116.4, 112.8, 103.2, 98.3], "largest_force_left_eV_per_A": 0.05}}, "top": {"r²SCAN+rVV10": {"a_b_c_A": [5.256, 5.144, 5.164], "volume_per_cation_site_A3": 34.9, "by_element": {"La": {"coordination": 6.9, "bond_A": 2.387, "bader_charge_e": 2.13}, "Hf": {"coordination": 6.2, "bond_A": 2.121, "bader_charge_e": 2.72}, "O": {"coordination": 3.1, "bond_A": 2.14, "bader_charge_e": -1.37}}, "mean_anion_shifts_from_fluorite_A": {"tetragonal_along_a": 0.291, "polar_along_c": -0.101, "antipolar_along_c": -0.097}}, "gap_eV": {"r²SCAN+rVV10": 3.6, "HSE06": 4.71}}}, "with the layers changing roles": {"motion": "The spacer layers turn polar as the polar ones turn into spacers. Halfway is the Pbcn structure, or the tetragonal one where the antipolar shift vanishes.", "no_band_to_a_reversed_state": "In r²SCAN+rVV10 the reversed state relaxed to a structure nearer to the tetragonal phase. It ended 0.45 Å rms from the pure tetragonal phase, with 10 atoms over 0.7 Å from its sites, and 25% of the way to the antipolar phase."}, "across the cation planes": {"motion": "The threefold oxygens go on through a plane of cations, by the Pbcm structure. That moves charge the opposite way to the other two routes.", "no_band_to_a_reversed_state": "In r²SCAN+rVV10 the reversed state distorted past our own limits for counting it as that phase, or changed its variant. It ended 0.39 Å rms from the pure polar phase, with 8 atoms over 0.7 Å from its sites, and 37% of the way to the antipolar phase."}}, "lowest_free_path_found": {"search": "PET-MAD relaxed 6 paths, towards 1 reversed state. The one that was kept, by its r²SCAN+rVV10 top, began as the route by the tetragonal structure, taken as a moving front. It has 2 high summits in PET-MAD, of which r²SCAN+rVV10 refined 1.", "barrier_meV_per_formula_unit": {"r²SCAN+rVV10": 104.8, "r²SCAN": 98.8, "PBEsol": 94.4, "LDA": 100.8, "HSE06": 92.3}, "r²SCAN+rVV10": {"barrier_eV_per_cell": 3.35, "barrier_over_the_lowest_uniform_one": 0.9, "rows_of_oxygen_at_the_top": {"under a fifth of the way": 0, "on their way": 1, "over four fifths of the way": 7}}, "top": {"r²SCAN+rVV10": {"a_b_c_A": [5.241, 5.129, 5.167], "volume_per_cation_site_A3": 34.72, "by_element": {"La": {"coordination": 6.7, "bond_A": 2.383, "bader_charge_e": 2.13}, "Hf": {"coordination": 6.4, "bond_A": 2.129, "bader_charge_e": 2.72}, "O": {"coordination": 3.2, "bond_A": 2.145, "bader_charge_e": -1.37}}, "mean_anion_shifts_from_fluorite_A": {"tetragonal_along_a": 0.283, "polar_along_c": -0.166, "antipolar_along_c": -0.161}}, "gap_eV": {"r²SCAN+rVV10": 3.68, "HSE06": 4.79}}}, "changes": {"from": "HfO2 with La on 12.5% of the cation sites and compensating vacancies on 3.12% of the O sites, stress-free", "the barrier on the lowest free path found, in meV per formula unit": {"r²SCAN+rVV10": 16.0, "r²SCAN": 12.0, "PBEsol": 9.9, "LDA": 8.7, "HSE06": 4.3, "methods_agree_on_the_sign": "yes", "note": "The other case's record lists a doubt on this. The two paths lead to different reversed states, by different routes, which the methods can rank differently."}}, "r²SCAN+rVV10_structure_at_the_top_by_the_tetragonal_structure": {"cell_A": [[10.512, 0.0, 0.0], [0.0, 10.288, 0.0], [0.0, 0.0, 10.327]], "fractional_positions": {"La": "0.0065 0.9919 0.0196; 0.4924 0.5097 0.0264; 0.7508 0.2423 0.0193; 0.7497 0.7475 0.0221", "Hf": "0.0030 0.9944 0.5273; 0.0132 0.2400 0.2770; 0.0161 0.2450 0.7802; 0.9976 0.4993 0.0295; 0.0031 0.4936 0.5250; 0.0085 0.7466 0.2863; 0.0138 0.7380 0.7830; 0.2621 0.9971 0.2745; 0.2743 0.9930 0.7798; 0.2411 0.2427 0.0310; 0.2375 0.2276 0.5206; 0.2638 0.5037 0.2849; 0.2776 0.4805 0.7657; 0.2368 0.7315 0.0310; 0.2364 0.7331 0.5272; 0.4866 0.0055 0.0299; 0.5140 0.9969 0.5057; 0.5036 0.2441 0.2696; 0.4981 0.2252 0.7498; 0.5200 0.4978 0.5104; 0.5096 0.7447 0.2727; 0.4920 0.7351 0.7515; 0.7675 0.0137 0.2767; 0.7732 0.0197 0.7514; 0.7514 0.2547 0.5175; 0.7721 0.5118 0.2774; 0.7759 0.5230 0.7528; 0.7486 0.7572 0.5154", "O": "0.1520 0.1155 0.1572; 0.1084 0.1100 0.3963; 0.1583 0.0870 0.6393; 0.1328 0.1269 0.8849; 0.0742 0.3350 0.1136; 0.1697 0.3564 0.3825; 0.0944 0.3448 0.6263; 0.1669 0.3710 0.8847; 0.1491 0.5816 0.1427; 0.1118 0.6121 0.3978; 0.1544 0.5941 0.6493; 0.1078 0.6256 0.9106; 0.1042 0.8301 0.1419; 0.1699 0.8594 0.3868; 0.0814 0.8370 0.6217; 0.1628 0.8605 0.8760; 0.3910 0.1362 0.1496; 0.3603 0.1284 0.3996; 0.4066 0.0888 0.6469; 0.3678 0.1281 0.8979; 0.3276 0.3821 0.1385; 0.4234 0.3934 0.3737; 0.3497 0.3385 0.6357; 0.4347 0.3740 0.8594; 0.3758 0.6529 0.1607; 0.3635 0.6329 0.4056; 0.4095 0.5907 0.6448; 0.3507 0.6331 0.8817; 0.3261 0.9061 0.1064; 0.4185 0.8935 0.3675; 0.3419 0.8437 0.6454; 0.4414 0.8850 0.8706; 0.6322 0.0892 0.1558; 0.6105 0.1346 0.4011; 0.6537 0.1259 0.6358; 0.6172 0.0958 0.8788; 0.5865 0.3401 0.1288; 0.6691 0.3800 0.3852; 0.6049 0.3647 0.6406; 0.6424 0.6123 0.1695; 0.6120 0.6347 0.4015; 0.6597 0.6206 0.6275; 0.6218 0.6229 0.8631; 0.5692 0.8486 0.1166; 0.6596 0.8802 0.3859; 0.5986 0.8656 0.6385; 0.8902 0.1398 0.1598; 0.8623 0.1381 0.3994; 0.9061 0.1388 0.6392; 0.8796 0.1231 0.8733; 0.8378 0.4159 0.1233; 0.9250 0.3906 0.3718; 0.8479 0.3983 0.6135; 0.8999 0.3768 0.8674; 0.9096 0.6340 0.1596; 0.8639 0.6339 0.4080; 0.9052 0.6335 0.6502; 0.8767 0.6129 0.8934; 0.8475 0.8909 0.1532; 0.9174 0.8867 0.3839; 0.8391 0.9045 0.6086; 0.8793 0.8674 0.8544"}}, "notes_on_the_results": {"doubts": ["The cell that is listed as the polar phase is strongly distorted, and lies 31% of the way to the antipolar phase. The other energies count from it."]}, "run_times": ["tighter r²SCAN+rVV10 relaxations of the phases in our DFT code, 5 runs (94 atoms): 84 to 303 s each on 8 vCPUs (AMD EPYC 9755).", "one route's r²SCAN+rVV10 relaxations and elastic bands in our DFT code, with starts and steps from PET-MAD, 3 runs (94 atoms): 396 to 2,882 s each on 8 vCPUs (AMD EPYC 9755).", "a search for paths with PET-MAD, and its r²SCAN+rVV10 saddles in our DFT code, 2 runs (94 atoms): 434 to 1,238 s each on 16 vCPUs (AMD EPYC 9755, Intel Xeon 6975P-C).", "r²SCAN+rVV10 single points in our DFT code, with a search for lower electronic states and Bader charges (94 atoms): 1,756 s on 8 vCPUs (AMD EPYC 9755).", "the phases, bands and saddle relaxed again in r²SCAN, in our DFT code, with steps from PET-MAD (94 atoms): 1,447 s on 8 vCPUs (AMD EPYC 9755).", "tighter r²SCAN relaxations of the phases in our DFT code (94 atoms): 453 s on 8 vCPUs (AMD EPYC 9755).", "r²SCAN single points in our DFT code, with a search for lower electronic states (94 atoms): 773 s on 8 vCPUs (AMD EPYC 9755).", "the phases, bands and saddle relaxed again in PBEsol, in our DFT code, with steps from PET-MAD (94 atoms): 1,011 s on 8 vCPUs (Intel Xeon 6975P-C).", "tighter PBEsol relaxations of the phases in our DFT code (94 atoms): 331 s on 8 vCPUs (AMD EPYC 9755).", "PBEsol single points in our DFT code, with a search for lower electronic states (94 atoms): 214 s on 8 vCPUs (AMD EPYC 9755).", "the phases, bands and saddle relaxed again in LDA, in our DFT code, with steps from PET-MAD (94 atoms): 984 s on 8 vCPUs (AMD EPYC 9755).", "tighter LDA relaxations of the phases in our DFT code (94 atoms): 180 s on 8 vCPUs (AMD EPYC 9755).", "LDA single points in our DFT code, with a search for lower electronic states (94 atoms): 184 s on 8 vCPUs (AMD EPYC 9755).", "HSE06 single points in our DFT code, with a search for lower electronic states, 2 runs (94 atoms): 15 to 66 s each on one H100.", "r²SCAN+rVV10 single points in our DFT code, with a search for lower electronic states and Berry phases (94 atoms): 1,846 s on 8 vCPUs (AMD EPYC 9755).", "r²SCAN single points in our DFT code, with a search for lower electronic states and Berry phases (94 atoms): 848 s on 8 vCPUs (AMD EPYC 9755).", "PBEsol single points in our DFT code, with a search for lower electronic states and Berry phases (94 atoms): 293 s on 8 vCPUs (AMD EPYC 9755).", "LDA single points in our DFT code, with a search for lower electronic states and Berry phases (94 atoms): 271 s on 8 vCPUs (Intel Xeon 6975P-C)."]}